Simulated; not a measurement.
{"formula": "PdPtAgZn", "space_group": "P4mm", "property": "Bader charges", "method": {"name": "r²SCAN, with Bader's analysis of the density", "program": "our DFT code", "known_error": "In our tests on over 100 crystals, our DFT code's and VASP's mean charges of an element differed by 0.01 e in the median, and by about 0.3 e at most, in perchlorates, where our DFT code's match a calculation with all the electrons."}, "notes": ["A Bader charge is not an oxidation state: in a salt it's usually smaller, and in an alloy it also counts how the atoms share the space.", "Our own script averages the atoms' charges, and gives any maximum of the density on a bond between two like atoms of a non-metal or metalloid to those atoms.", "Electrons between the atoms, as in an electride, count as an atom's unless the density has a maximum there.", "The values leave out spin–orbit coupling."], "values": {"mean_charges_e": {"Pd": -0.29, "Pt": -0.49, "Ag": 0.17, "Zn": 0.61}, "mean_basin_volumes_Å3": {"Pd": 16.4, "Pt": 18.1, "Ag": 15.5, "Zn": 10.2}}, "structure": {"cell": {"a": 2.897, "c": 7.178}, "sites": [["Pd", "1a", 0, 0, 0], ["Pt", "1a", 0, 0, 0.4472], ["Ag", "1b", 0.5, 0.5, 0.7264], ["Zn", "1b", 0.5, 0.5, 0.2227]], "relaxed_in": "r²SCAN", "starting_structure": "a calculated one from the Alexandria database"}, "ground_state": {"method": "r²SCAN", "program": "our DFT code", "energy_above_hull_meV_per_atom": 12, "magnetic_order": "none"}, "run_times": {"this_property": ["Our DFT code, r²SCAN single point with Bader charges (4 atoms, 3,468 k-points): 32 s on 4 vCPUs (AMD EPYC)."]}}